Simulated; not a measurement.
{"formula": "Li4Ca2MgSi2N6", "space_group": "C2/m", "property": "refractive index and optical absorption", "method": {"name": "r²SCAN by independent particles, moved to HSE06's gap, without excitons, local fields, phonons or spin–orbit coupling", "program": "dft", "known_error": "In our tests on 54 crystals with direct gaps over 1.2 eV, it missed the refractive index measured below the gap by 3% on average, while Abbe numbers were about a quarter too high, and absorption near the edge was often only half the measured."}, "notes": ["Coordinates of k are in the reciprocal axes of the conventional cell.", "The remaining notes are on the crystal's structure and ground state.", "The gap in r²SCAN is typically 20 to 30% too narrow, by our tests."], "values": {"refractive_index_at_long_wavelengths": 2.05, "electronic_permittivity": 4.21, "refractive_index_at_589_nm": 2.1, "refractive_index_at_589_nm_by_polarisation": {"along b": 2.08, "at 15° from a": 2.08, "at 19° from c": 2.14}, "birefringence_at_long_wavelengths": 0.049, "birefringence_at_589_nm": 0.052, "abbe_number": 30, "onset_of_direct_absorption_at_1_per_μm_eV": 4.93, "onset_above_band_gap_eV": 0.34, "onset_of_direct_absorption_at_10_per_μm_eV": 5.23, "direct_absorption_at_589_nm_per_μm": 0, "efficiency_of_an_ideal_solar_cell_0.5_μm_thick_by_direct_absorption_percent": 0.0}, "structure": {"cell": {"a": 5.876, "b": 9.774, "c": 5.597, "beta": 94.88}, "sites": [["Li", "8j", 0.1611, 0.1711, 0.6244], ["Ca", "4g", 0, 0.3221, 0], ["Mg", "2a", 0, 0, 0], ["Si", "4i", 0.3213, 0, 0.3674], ["N", "4i", 0.378, 0, 0.6873], ["N", "8j", 0.1776, 0.1442, 0.2521]], "relaxed_in": "r²SCAN", "starting_structure": "a calculated one from the Materials Project"}, "ground_state": {"method": "r²SCAN", "program": "dft", "energy_above_hull_meV_per_atom": 0, "magnetic_order": "none"}, "notes_on_the_results": {"notes": ["Every transition is moved up by 0.79 eV, which makes the least direct gap 4.63 eV, as in HSE06. The band gap in HSE06 is 4.59 eV, and without phonons nothing is absorbed between the two.", "The transition across r²SCAN's least direct gap, at the zone-boundary point k = (0, 1, 0), is forbidden or nearly so: its Kane energy 2|p|²/m is under 0.01 eV. The first transition at that point whose mean Kane energy is 1 eV or more lies 0.74 eV higher.", "Direct absorption that is under 1 per μm, but can still matter in a thick piece, begins at the least direct gap of 4.63 eV.", "Some polarisation reaches 1 per μm at 4.86 eV, and at 5.22 eV all of them do, a spread of 0.35 eV. The first polarisation lies along b and the last at 6° from c, 90° apart.", "Up to 12 eV, the mean ε₂, smoothed, has peaks of 5.9 at 7.4 eV and 5.4 at 9.1 eV.", "The onsets share the error of HSE06's gap. In our tests on crystals other than halides to which it gave 4 to 6 eV, HSE06 missed 14 measured band gaps by 0.4 eV on average, nearly always too narrow, and 28 edges of absorption by as much, either way."]}, "run_times": {"this_property": ["HSE06 single point with band energies (15 atoms, 36 k-points, bands at 6 k-points): 14 s on 16 vCPUs (AMD EPYC).", "r²SCAN single point with independent-particle optics, 2 runs (15 atoms, 5×5×5 k-mesh): 17 s (1 k-point for the optics, 34 empty bands) and 4.2 min (49 empty bands) on 4 vCPUs (AMD EPYC).", "Together these used 21 vCPU-minutes."]}}